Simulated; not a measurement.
{"formula": "BaIrAgIn2", "space_group": "P4/mmm", "property": "Mössbauer parameters", "of": {"nucleus": "193Ir"}, "method": {"name": "r²SCAN", "program": "dft", "known_error": "These runs use's own PAW data, which differ from the ground state's."}, "notes": ["Spin–orbit coupling is left out, which can move the gradients at and beside Ir and In. In our tests it moved some heavy elements' by next to nothing, and Bi's in Bi₂Se₃ by over half."], "values": {"sites": {"Ir": {"isomer_shift_mm_per_s": -0.19, "quadrupole_splitting_mm_per_s": -0.48, "Vzz_1e21_V_per_m2": -3.1, "asymmetry": 0, "Vzz_axis": "along c (towards a neighbouring Ag)"}}}, "structure": {"cell": {"a": 5.091, "c": 5.424}, "sites": [["Ba", "1a", 0, 0, 0], ["Ir", "1d", 0.5, 0.5, 0.5], ["Ag", "1c", 0.5, 0.5, 0], ["In", "2e", 0, 0.5, 0.5]], "relaxed_in": "r²SCAN", "starting_structure": "a calculated one from the Alexandria database"}, "ground_state": {"method": "r²SCAN", "program": "dft", "energy_above_hull_meV_per_atom": 102, "magnetic_order": "none"}, "notes_on_the_results": {"notes": ["The parameters are for atoms at rest. Velocities are for the γ ray of 73 keV. The splitting has the sign of eQVzz, for the ground level's tabulated quadrupole moment Q of +751 mb (Stone, IAEA, INDC(NDS)-0833, 2021).", "At Ir, a coarser mesh of k-points changes the quadrupole splitting by 0.07 mm/s.", "By Löwdin's projections in the DFT code, Ir's d orbitals hold 8.21 electrons, and dxy + dx²−y² − (dxz + dyz)/2 − dz² is −0.18, with z along the axis of Vzz. These counts move charge from anions to cations, so they compare only between sites with like neighbours, and to about 0.03 electron. A positive imbalance makes Vzz more positive, but uneven p orbitals, which aren't counted, often outweigh it.", "The isomer shift is against Ir metal, from the density at the nucleus by a straight line that is fitted to the measured shifts of 7 sites. So few sites make the known error itself unsure, and five of them are complex ions, which we calculated in salts of our own choice."]}, "run_times": {"this_property": ["r²SCAN single point with electric field gradients (5 atoms, 2,816 k-points): 61 s on 4 vCPUs (Intel Xeon).", "r²SCAN single point with electric field gradients on a coarser k-mesh as a check (5 atoms, 1,296 k-points): 27 s on 4 vCPUs (Intel Xeon).", "r²SCAN single point (5 atoms, 588 k-points): 16 s on 4 vCPUs (Intel Xeon).", "Together these used 6.9 vCPU-minutes."]}}